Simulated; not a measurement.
{"title": "On Ni(111) with an adatom, one Ni atom takes 2 hfac", "sort": "ligands on a metal's adatom", "process": "A model of a step in thermal atomic layer etching. Materials and reagents are varied systematically, so this pair needn't be a known or workable etch.", "surface": "Ni(111) with an adatom. The reacting atom is the added Ni. It starts with 3 Ni as neighbours.", "notation": "Each energy is that of its equation's right side less the left, so it's negative where energy is released. What isn't in square brackets is a gas. hfac is hexafluoroacetylacetonate.", "series": [{"series": "On metals with an adatom, a metal atom takes 2 hfac", "what_changes": "the surface", "here": "Ni(111) with an adatom"}, {"series": "On a face-centred cubic metal's (111) face with an adatom, a metal atom takes 2 hfac", "what_changes": "the metal", "here": "Ni"}, {"series": "On Ni(111) with an adatom, one Ni atom takes 2 of an anionic ligand", "what_changes": "the ligand", "here": "hfac"}, {"series": "On Ni(111) with an adatom, one Ni atom takes one hfac after another", "what_changes": "their number", "here": 2}], "method": {"slab": "The slab was cut from the crystal at r²SCAN+rVV10's lattice, with 3 atomic layers, of which the lowest is held at the bulk's places. One further atom sits where the crystal would go on. For this record DFT relaxed all but the 25 held atoms of the slab's 76 (Ni₇₆), in a periodic cell of 12.25 by 12.25 Å at 60° (1.30 nm²) that is 25 Å high.", "dft": "Plane-wave PAW DFT in our DFT code, with a cutoff of 570 eV (around which the plane waves fade out), a 3×3 mesh of k-points centred on Γ, Gaussian smearing of 0.1 eV and a dipole correction. Each gas is one molecule in a box, at the same cutoff. Structures were converged on r²SCAN+rVV10's own forces, to 0.03 eV/Å unless a doubt says otherwise, by our optimiser, in which a learned potential only chooses the next point. Each energy is then a single point with a search for lower electronic states, magnetic ones included. That search keeps the metal's magnetic order.", "search": "Each changed surface was searched with the potential PET-MAD-S 1.6, learned from r²SCAN without spin, with D3(BJ) added, in 144 relaxations from random starts, short hot dynamics and ligands placed anew. The lowest forms were then annealed and ranked again by a second learned potential, for further starts. Only forms in which every ligand is whole and bonded to the reacting atom, and no other metal atom has moved by over 1.6 Å, were counted. Each ligand also had to be no more than 0.3 Å further from the adatom than from the terrace. Molecules' shapes and spins were searched with the learned potential OrbMol-v2. DFT relaxed the lowest one or few of each, and its own lowest is given. A lower form may exist.", "crystal": "The bulk crystal is Ni in the space group Fm-3m, relaxed in r²SCAN+rVV10, with a 23×23×23 mesh of k-points."}, "known_errors": ["This sort of step hasn't been checked against measurements on surfaces.", "A search with twice the effort and another seed led DFT to a form of one of the changed surfaces over 0.1 eV lower in 11 of 46 repeated cases (by up to 1.33 eV). Those repeats were made without any deeper search. On halides, slabs with 1.5 to 2.1 times the atoms changed 12 cases' energies by 0.076 eV on average (2.1% of their mean size), and by at most 0.22. VASP, on the same structures and where it found the same total moments, changed 26 cases' energies by 0.035 eV on average (1.3% of their mean size), and by at most 0.18. A finer k-mesh changed 24 cases' energies by 0.007 eV on average (0.2% of their mean size), and by at most 0.08.", "Molecules and crystals passed our check of the changes between like cases, against measured or tabulated enthalpies, which include the vibrations that these energies lack. r²SCAN+rVV10's mean errors, with their shares of the enthalpies' mean size, were 0.17 eV (5%) for 19 sublimations of halides, 0.10 eV (9%) for 13 gaseous dimers and adducts, 0.31 eV (33%) for 9 gas reactions that each exchange two to four F for Cl (half of it from InF₃ alone) and 0.33 eV (35%) for 4 reactions that form gaseous acetylacetonates. In the first two groups its values mostly lie above the enthalpies. On r²SCAN+rVV10's structures the four shares were 4, 8, 50 and 52% in HSE06-D3(BJ); 11, 10, 39 and 46% in rev-vdW-DF2; 43, 42, 41 and 53% in RPBE; 4, 5, 35 and 24% in ωB97M-V.", "Energies are electronic ones, extrapolated to no smearing, with no zero-point, thermal or entropy terms and no spin–orbit coupling. They hold for this slab and coverage, and the slab's size wasn't varied for this case.", "These are differences between minima. No barrier was calculated, nor any decomposition of the ligands, and each gas is the one written molecule, though some would condense or form larger ones."], "doubts": ["Some of these results are doubtful; see the notes after them."], "values": [{"quantity": "energy to take up the last ligand from its acid", "definition": "[the surface with 1 hfac on its Ni atom] + Hhfac → [the surface with 2 hfac on its Ni atom] + 0.5 H₂", "eV": {"r²SCAN+rVV10": -2.76, "rev-vdW-DF2": -1.63, "RPBE": 0.86}}, {"quantity": "energy for the atom to leave with its ligands", "definition": "[the surface with 2 hfac on its Ni atom] → [the surface without its Ni atom] + Ni(hfac)₂", "eV": {"r²SCAN+rVV10": 4.05, "rev-vdW-DF2": 2.31, "RPBE": -2.1}}, {"quantity": "energy of the whole removal from this site", "definition": "[the starting surface] + 2 Hhfac → [the surface without its Ni atom] + Ni(hfac)₂ + H₂", "eV": {"r²SCAN+rVV10": -1.15, "rev-vdW-DF2": -0.79, "RPBE": -0.54}}, {"quantity": "energy of the whole removal from the bulk crystal", "definition": "[one Ni atom's share of the bulk crystal] + 2 Hhfac → Ni(hfac)₂ + H₂", "eV": {"r²SCAN+rVV10": 0.16, "rev-vdW-DF2": 0.35, "RPBE": 0.46}, "agreement": "The 2 methods with dispersion agree on the sign, and span 0.19 eV, or 119% of r²SCAN+rVV10's value. RPBE, without dispersion, has the same sign as r²SCAN+rVV10."}], "notes": ["In the surface with 1 hfac on its Ni atom one hfac has a Bader charge of -1.5, so the surface has reduced it, and it's no longer a plain singly charged anion.", "In the surface with 2 hfac on its Ni atom one hfac has a Bader charge of -1.5, so the surface has reduced it, and it's no longer a plain singly charged anion.", "For Ni(hfac)₂, a form whose total moment is 2 μB larger lies only 0.20 eV higher in r²SCAN+rVV10. The other methods didn't calculate it."], "states": {"about": "All of these are r²SCAN+rVV10's, unless a key names another method. An atom's number is its place in the cell, and a bonded neighbour is any atom within about 1.3 times the sum of the covalent radii. Atoms' moments are Hirshfeld's. Where a molecule has no bound empty level, its LUMO is a state of its box. A d band's centre is taken from 10 eV below the Fermi level to 5 eV above. The dipole is the whole cell's, and is positive where its positive end is on top. Numbers differ from state to state. Positions are those of the reacting atom, its ligands and their bonded neighbours, or of the atoms around a vacancy, with the vacuum along +z.", "each": [{"state": "the starting surface", "formula": "Ni₇₆", "bonded_neighbours_Å": {"Ni76": "Ni68 2.29, Ni63 2.29, Ni64 2.29"}, "bonds_that_tie_it_to_the_surface_Å": {"Ni76": [2.29, 2.29, 2.29]}, "bader_charges_e": {"Ni76": 0.11}, "moments_muB": {"cell": 57.76, "Ni76": 0.97}, "work_function_eV": 4.6, "d_band_centres_from_the_fermi_level_eV": {"Ni76": -1.44}, "cell's_moment_by_method_muB": {"r²SCAN+rVV10": 57.8, "rev-vdW-DF2": 52.6, "RPBE": 52.8}, "dipole_e_Å": 0.22, "positions_Å": "Ni63 7.34 4.24 9.96; Ni64 9.81 4.24 9.96; Ni68 8.58 6.38 9.96; Ni76 8.57 4.95 11.76"}, {"state": "the surface with 1 hfac on its Ni atom", "formula": "Ni₇₆C₅HO₂F₆", "other_starts_relaxed_by_dft_lie_higher_by_eV": [0.0, 0.0], "bonded_neighbours_Å": {"Ni76": "O77 1.96, O89 1.96, Ni64 2.20, Ni59 2.51, Ni63 2.51"}, "bonds_that_tie_it_to_the_surface_Å": {"Ni76": [2.2, 2.51, 2.51]}, "ligands'_bonds_to_metal_atoms_Å": ["hfac: O77–Ni68 2.12, O77–Ni76 1.96, C78–Ni69 1.99, C84–Ni65 1.99, O89–Ni60 2.12, O89–Ni76 1.96"], "rise_from_its_starting_place_Å": -0.02, "bader_charges_e": {"Ni76": 0.65, "O77": -1.12, "O89": -1.12, "sum over the ligands": -1.52}, "moments_muB": {"cell": 57.03, "Ni76": 1.1, "O77": 0.03, "O89": 0.03}, "work_function_eV": 4.93, "d_band_centres_from_the_fermi_level_eV": {"Ni76": -1.83}, "dipole_e_Å": -0.01}, {"state": "the surface with 2 hfac on its Ni atom", "formula": "Ni₇₆C₁₀H₂O₄F₁₂", "other_starts_relaxed_by_dft_lie_higher_by_eV": [0.0, 0.0, 0.0], "bonded_neighbours_Å": {"Ni76": "O103 1.92, O77 1.92, O91 2.01, O89 2.02, Ni68 2.45, Ni63 2.49"}, "bonds_that_tie_it_to_the_surface_Å": {"Ni76": [2.45, 2.49]}, "ligands'_bonds_to_metal_atoms_Å": ["hfac: O77–Ni67 2.05, O77–Ni76 1.92, C78–Ni72 2.00, C83–Ni72 2.12, C84–Ni73 1.96, O89–Ni68 2.03, O89–Ni69 2.19, O89–Ni76 2.02", "hfac: O91–Ni63 2.01, O91–Ni76 2.01, C92–Ni58 1.97, C97–Ni59 2.11, C98–Ni59 2.00, O103–Ni64 2.04, O103–Ni76 1.92"], "rise_from_its_starting_place_Å": 0.25, "bader_charges_e": {"Ni76": 1.01, "O77": -1.13, "O89": -1.12, "O91": -1.12, "O103": -1.13, "sum over the ligands": -3.09}, "moments_muB": {"cell": 57.3, "Ni76": 1.19, "O77": 0.02, "O89": 0.05, "O91": 0.04, "O103": 0.02}, "work_function_eV": 5.04, "d_band_centres_from_the_fermi_level_eV": {"Ni76": -1.96}, "cell's_moment_by_method_muB": {"r²SCAN+rVV10": 57.3, "rev-vdW-DF2": 51.4, "RPBE": 51.9}, "dipole_e_Å": -0.08, "positions_Å": "Ni58 6.11 2.08 10.06; Ni59 8.59 2.03 10.10; Ni63 7.28 4.25 9.87; Ni64 9.80 4.15 10.04; Ni67 6.13 6.44 10.04; Ni68 8.61 6.33 9.86; Ni69 11.02 6.32 10.02; Ni72 7.34 8.56 10.09; Ni73 9.83 8.52 10.06; Ni76 7.99 5.30 12.00; O77 6.70 6.73 11.99; C78 7.03 8.03 11.99; C79 6.04 8.81 12.83; F80 6.22 10.14 12.76; F81 4.76 8.55 12.44; F82 6.12 8.46 14.12; C83 8.36 8.58 11.95; C84 9.61 7.85 11.88; C85 10.61 8.15 12.98; F86 10.66 9.45 13.28; F87 10.27 7.49 14.11; F88 11.86 7.75 12.66; O89 9.58 6.50 11.65; H90 8.45 9.58 12.37; O91 6.40 4.12 11.67; C92 6.35 2.77 11.90; C93 5.34 2.47 12.99; F94 5.26 1.16 13.25; F95 5.70 3.09 14.13; F96 4.10 2.91 12.69; C97 7.59 2.02 11.96; C98 8.93 2.56 11.99; C99 9.91 1.78 12.84; F100 9.73 0.45 12.76; F101 9.81 2.12 14.13; F102 11.19 2.04 12.47; O103 9.27 3.87 11.99; H104 7.50 1.02 12.38"}, {"state": "Hhfac", "formula": "C₅H₂O₂F₆", "bonded_neighbours_Å": {"H1": "O14 1.01"}, "bader_charges_e": {"H1": 0.65, "O14": -1.16}}, {"state": "H₂", "formula": "H₂", "bonded_neighbours_Å": {"H1": "H2 0.74"}, "bader_charges_e": {"H1": 0.0, "H2": 0.0}}, {"state": "the surface without its Ni atom", "formula": "Ni₇₅", "moments_muB": {"cell": 57.36}, "work_function_eV": 4.89, "dipole_e_Å": 0.0}, {"state": "Ni(hfac)₂", "formula": "NiC₁₀H₂O₄F₁₂", "other_starts_relaxed_by_dft_lie_higher_by_eV": [0.2], "bonded_neighbours_Å": {"Ni1": "O28 1.82, O16 1.82, O2 1.82, O14 1.82"}, "bader_charges_e": {"Ni1": 1.16, "O2": -1.12, "O14": -1.12, "O16": -1.12, "O28": -1.12}, "homo_lumo_gap_eV": {"r²SCAN+rVV10": 2.19}, "positions_Å": "Ni1 9.00 10.50 11.01; O2 9.37 11.21 9.37; C3 10.00 10.62 8.44; C4 10.13 11.49 7.18; F5 10.80 10.86 6.21; F6 8.92 11.81 6.71; F7 10.78 12.62 7.47; C8 10.55 9.35 8.47; C9 10.41 8.58 9.62; C10 11.00 7.17 9.67; F11 11.61 6.84 8.53; F12 11.89 7.08 10.66; F13 10.03 6.27 9.90; O14 9.83 8.91 10.69; H15 11.07 8.96 7.62; O16 8.63 9.79 12.64; C17 8.00 10.37 13.57; C18 7.86 9.51 14.82; F19 7.20 8.38 14.54; F20 9.07 9.18 15.30; F21 7.19 10.14 15.80; C22 7.46 11.66 13.54; C23 7.59 12.42 12.39; C24 7.00 13.83 12.34; F25 6.39 14.16 13.48; F26 6.10 13.91 11.35; F27 7.96 14.73 12.10; O28 8.17 12.09 11.32; H29 6.93 12.04 14.40"}]}, "notes_on_the_results": {"doubts": ["In the surface with 2 hfac on its Ni atom the ligands come within 2.4 Å of their periodic images, so its energy is that of a crowded layer.", "The relaxation of Ni(hfac)₂ ran out of steps, with a largest force of 0.06 eV/Å."]}, "run_times": ["r²SCAN+rVV10 relaxation in our DFT code, with the learned potential PET-MAD choosing the steps, 9 runs (75 to 104 atoms): 393 to 2,175 s each on 32 vCPUs (AMD EPYC, Intel Xeon).", "r²SCAN+rVV10 single point in our DFT code, with a search for lower electronic states, 9 runs (75 to 104 atoms): 410 to 1,143 s each on 32 vCPUs (AMD EPYC).", "rev-vdW-DF2 single point in our DFT code, with a search for lower electronic states, 4 runs (75 to 104 atoms): 137 to 429 s each on 32 vCPUs (AMD EPYC).", "RPBE single point in our DFT code, with a search for lower electronic states, 4 runs (75 to 104 atoms): 139 to 336 s each on 32 vCPUs (AMD EPYC).", "search for low forms with the learned potential PET-MAD and D3(BJ), 3 runs (75 to 104 atoms): 1,270 to 1,962 s each on 16 vCPUs (AMD EPYC).", "anneals by molecular dynamics, and relaxations with a learned potential, and not DFT, 3 runs (75 to 104 atoms): 88 to 146 s each on one shared H100.", "search for a molecule's low forms with the learned potential OrbMol-v2, 3 runs (2 to 29 atoms): 16 to 1,118 s each on 8 vCPUs (AMD EPYC).", "r²SCAN+rVV10 relaxation of a molecule in our DFT code, with the learned potential OrbMol-v2 choosing the steps, 5 runs (2 to 29 atoms): 10 to 1,663 s each on 16 vCPUs (AMD EPYC).", "r²SCAN+rVV10 single point of a molecule in our DFT code, with a search for lower electronic states, 3 runs (15 to 29 atoms): 29 to 101 s each on 16 vCPUs (AMD EPYC).", "rev-vdW-DF2 single point of a molecule in our DFT code, with a search for lower electronic states, 2 runs (15 to 29 atoms): 20 to 55 s each on 16 vCPUs (AMD EPYC).", "RPBE single point of a molecule in our DFT code, with a search for lower electronic states, 2 runs (15 to 29 atoms): 13 to 34 s each on 16 vCPUs (AMD EPYC).", "r²SCAN+rVV10 single point of a molecule in our DFT code, with a search for lower electronic states (2 atoms): 37 s on 8 vCPUs (AMD EPYC).", "rev-vdW-DF2 single point of a molecule in our DFT code, with a search for lower electronic states (2 atoms): 16 s on 8 vCPUs (AMD EPYC).", "RPBE single point of a molecule in our DFT code, with a search for lower electronic states (2 atoms): 8 s on 8 vCPUs (AMD EPYC).", "r²SCAN+rVV10 single point of the bulk crystal in our DFT code, with a search for lower electronic states (1 atoms): 4 s on 16 vCPUs (AMD EPYC).", "rev-vdW-DF2 single point of the bulk crystal in our DFT code, with a search for lower electronic states (1 atoms): 5 s on 16 vCPUs (AMD EPYC).", "RPBE single point of the bulk crystal in our DFT code, with a search for lower electronic states (1 atoms): 5 s on 16 vCPUs (AMD EPYC)."]}